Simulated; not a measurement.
{"formula": "Mg3Nb6O11", "space_group": "P-3m1", "property": "point defect", "of": {"defect": "N on O's site", "site": ["O", "3f", 0.5, 0, 0.5]}, "method": {"name": "HSE06 supercell at one k-point, with the atoms held where r²SCAN left them after a search in PBEsol, and corrected for its size", "program": "VASP 6.6.1, with our DFT code for the band gap and the permittivities, and pydefect 0.10.1 for the correction", "known_error": "Only two deep acceptors' levels were checked, which were 0.06 and 0.13 eV deeper than measured."}, "notes": ["Only the nearest neighbours are listed, so longer bonds may be left out."], "caution": "Some of these results are doubtful; see the notes after them.", "structure": {"cell": {"a": 6.049, "c": 7.467}, "sites": [["Mg", "1a", 0, 0, 0], ["Mg", "2d", "1/3", "2/3", 0.0765], ["Nb", "6i", 0.1544, 0.8456, 0.653], ["O", "2d", "1/3", "2/3", 0.8123], ["O", "3f", 0.5, 0, 0.5], ["O", "6i", 0.1559, 0.8441, 0.1733]], "relaxed_in": "r²SCAN", "starting_structure": "a measured one from the Crystallography Open Database"}, "values": {"host_band_gap_eV": 1.23, "stable_charges": [0, -1], "transition_levels": [{"charges": "0/-1", "above_valence_band_eV": null, "below_conduction_band_eV": null}]}, "ground_state": {"method": "r²SCAN", "program": "our DFT code", "energy_above_hull_meV_per_atom": 0, "magnetic_order": "none"}, "notes_on_the_results": {"notes": ["Charges from +1 to −1 were calculated, in a supercell of 60 atoms whose images lie 9.6 Å apart. There, at one mean-value k-point, away from Γ, VASP relaxed eight defect structures with PBEsol, and then, with r²SCAN, the best at each charge that the defect held. A relaxation stops, often at its first step in the second functional, once it is predicted to gain under 4 meV more in the first or 8 meV in the second, and that gain is counted. One that runs out of steps may have up to 50 meV left. The size correction (after Kumagai and Oba) uses a static permittivity of 10.3 to 14.3 by axis. Of three sites it is on the one that is lowest at a charge of −1, by 0.92 and 1.15 eV in PBEsol. Its other charges were started only there, and on another site its levels may differ.", "VASP then ran HSE06 on three of the defect's structures and on the perfect cell, with the atoms held. Those are the states that were stable in r²SCAN or might become so, and the hybrid hasn't tested any other charge. The valence-band top is the perfect cell's highest level, moved by r²SCAN's step from its k-point to the true top, and the gap of 1.2 eV is HSE06's by our DFT code.", "A carrier is widely spread in the hybrid. In so small a cell its exchange with itself and the size correction then make its level too deep, so that isn't settled. In our tests such acceptors came out 0.15 to 0.35 eV deeper than measured.", "A charge of +1 isn't counted, since its last carriers are probably the band's own, which only so small a cell holds near the defect.", "As the Fermi level rises through the gap, the defect's charge seems to go from +1 to 0, then −1. (+1/0) isn't settled, and came out 0.09 eV above the valence-band top and 1.14 eV below the conduction-band bottom. (0/−1) isn't settled, and came out 0.38 eV above the valence-band top and 0.85 eV below the conduction-band bottom.", "Counting from the valence-band top, the study from r²SCAN's energies, in the same gap, has (0/−1) not settled.", "At a charge of −1, it has 4 Nb at 2.10 Å, where O had 4 Nb at 2.14 Å. At a charge of 0, with one unpaired electron, it has 4 Nb at 2.10 Å, where O had 4 Nb at 2.14 Å. At a charge of +1, it has 4 Nb at 2.09 Å, where O had 4 Nb at 2.14 Å.", "At a charge of +1 and 0 a carrier has a wide orbital, which in so small a cell gains up to 0.18 eV too much by exchange with itself, so it may be bound that much less.", "Not every starting structure settled in the search for a distortion that traps a hole at a charge of −1, so a lower state at a charge of 0 may have been missed.", "The remaining notes are on the crystal's structure and ground state.", "At its size, the gap in r²SCAN is typically 20 to 40% too narrow, by our tests, and can be under half the real one."]}, "run_times": {"this_property": ["Our DFT code, r²SCAN single point (20 atoms, 36 k-points): 5 s on 4 vCPUs (Intel Xeon 6975P-C).", "Our DFT code, HSE06 single point with band energies (20 atoms, 100 k-points, bands at 2 k-points): 1.9 min on 16 vCPUs (AMD EPYC).", "Our DFT code, r²SCAN single point with band energies (20 atoms, 100 k-points, bands at 4 k-points): 6 s on 4 vCPUs (AMD EPYC).", "Our DFT code, r²SCAN DFPT Γ-point phonons, permittivity and Born charges with their ground state (20 atoms, 5×5×5 k-mesh, 5×5×5 k-mesh for the density and further k-points of its own for the field's response): 3.2 min on 4 vCPUs (Intel Xeon Platinum 8488C).", "pydefect, finite-size charge corrections, 10 runs: 2 to 3 s each on 4 vCPUs, summing to 22 s.", "Its runs, timed or not, include those on the perfect crystal, and the semilocal search for the defect's structures."]}}